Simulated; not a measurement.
{"formula": "Cs2BiBr5", "space_group": "Pnma", "property": "relaxed structure and formation energy", "method": {"name": "r²SCAN+rVV10", "program": "dft", "known_error": "On compounds with a large volume per atom in our tests, it missed measured formation enthalpies by 0.06 eV per atom and volumes by 1.7% on average."}, "notes": ["A learned potential took the relaxation's first steps, and DFT finished it. No distortion of lower symmetry was looked for, except any that an order of spins or orbitals brings, so the crystal may be unstable against one.", "The values with spin–orbit coupling rest on a further run, with no atom moved. All the others leave it out. In our tests on four compounds of Pb, formation energies lay 0.12 eV per atom below measured enthalpies on average without the coupling, and 0.03 below with it.", "The hull is built from a list of measured and predicted phases of these elements, in the same method. Most of those were relaxed by a learned potential and then loosely by DFT, which in a few left the potential's cell as it was.", "Without spin–orbit coupling, which lowers free atoms of Tl, Pb, Bi and Po, the cohesive energy is too high.", "A label such as Br1 counts that element's sites, in the structure's order.", "The formation energy is relative to bcc Cs, rhombohedral Bi and solid Br₂.", "Our list of phases has no other structure of this formula, so none was compared.", "Without spin–orbit coupling, the gap in r²SCAN+rVV10 of a compound of Pb, Bi or Po can be far wider than the real one, as it is in PbTe and Bi₂Te₃.", "With spin–orbit coupling a gap in r²SCAN+rVV10 is usually too narrow, so it needn't be nearer the real one than the gap without."], "caution": "Some of these results are doubtful; see the notes after them.", "values": {"formation_energy_eV_per_atom": -1.488, "energy_above_hull_meV_per_atom": 25, "cohesive_energy_eV_per_atom": 2.93, "band_gap_eV": 3.35, "gap_is_direct": true, "least_direct_gap_eV": 3.35, "density_g_per_cm3": 4.91, "volume_Å3_per_atom": 36.96, "magnetic_order": "none", "formation_energy_with_spin_orbit_eV_per_atom": -1.439, "band_gap_with_spin_orbit_eV": 2.51, "least_direct_gap_with_spin_orbit_eV": 2.51, "dimensions_of_bonding": 3, "is_polar": false, "nearest_neighbours_Å": {"Bi–Br": 2.84, "Cs–Br": 3.53}, "neighbours": {"Cs": "9 Br at 3.53 to 4.01 Å", "Bi": "7 Br at 2.84 to 3.19 Å", "Br1": "1 Bi at 3.03 Å and 4 Cs (2 at 3.53 and 2 at 3.58 Å)", "Br2": "1 Bi at 2.89 Å and 4 Cs (2 at 3.60 and 2 at 3.68 Å)", "Br3": "1 Bi at 2.84 Å and 4 Cs at 3.55 Å", "Br4": "2 Bi at 2.88 and 3.19 Å (108° apart) and 3 Cs (1 at 3.83, 1 at 3.89 and 1 at 4.01 Å)"}, "lowest_mixture_of_other_formulas": [{"formula": "Cs3Bi2Br9", "space_group": "P6_3/mmc", "share_of_atoms": 0.583, "formation_energy_eV_per_atom": -1.427, "structure_is_by_analogy": true}, {"formula": "Cs3BiBr6", "space_group": "P4_2/m", "share_of_atoms": 0.417, "formation_energy_eV_per_atom": -1.632, "structure_is_from": "OQMD"}], "energy_above_that_mixture_meV_per_atom": 25}, "structure": {"cell": {"a": 13.852, "b": 9.612, "c": 8.883}, "sites": [["Cs", "8d", 0.1668, 0.0106, 0.0849], ["Bi", "4c", 0.0004, 0.25, 0.5538], ["Br", "4c", 0.0169, 0.25, 0.8939], ["Br", "4c", 0.1863, 0.25, 0.4062], ["Br", "4c", 0.3019, 0.25, 0.8644], ["Br", "8d", 0.0594, 0.552, 0.6711]], "relaxed_in": "r²SCAN+rVV10", "before_relaxation": {"source": "a calculated one from the Alexandria database", "space_group": "Pnma", "cell": {"a": 14.417, "b": 9.738, "c": 9.225}, "sites": [["Cs", "8d", 0.1657, 0.0083, 0.0868], ["Bi", "4c", 0.0003, 0.25, 0.5488], ["Br", "4c", 0.0211, 0.25, 0.8823], ["Br", "4c", 0.1831, 0.25, 0.412], ["Br", "4c", 0.3079, 0.25, 0.8716], ["Br", "8d", 0.0544, 0.5528, 0.6677]]}}, "notes_on_the_results": {"notes": ["The Cs₃Bi₂Br₉ in the mixture lies 4 meV per atom below a measured form, which is in space group P-3m1 (COD 2106376).", "No moments survive from a start with parallel spins.", "The band gap is direct, at a point near k = (0, 0.43, 0.5). The valence bands are as high at a point near k = (0.35, 0.38, 0.49), to within 0.01 eV. Here k is in the reciprocal axes of the conventional cell.", "Its band edges weren't searched for again with spin–orbit coupling, so its gap with that may be too wide."]}, "run_times": {"relaxation_and_ground_state": ["The learned potential PET-MAD, first guess at the structure, which DFT may not use (32 atoms): 13 s on 4 vCPUs (AMD EPYC).", "r²SCAN+rVV10 single point (32 atoms, 8 k-points, spin-polarised): 39 s on 16 vCPUs (AMD EPYC).", "r²SCAN+rVV10 single point (32 atoms, 8 k-points): 35 s on 4 vCPUs (AMD EPYC).", "r²SCAN+rVV10 relaxation, 2 runs (32 atoms): 39 s (36 k-points, 2 steps) and 2.7 min (8 k-points, 12 steps) on 16 vCPUs (AMD EPYC).", "r²SCAN+rVV10 single point with band energies, 3 runs (32 atoms, 8 k-points): from 49 s (bands at 53 k-points) to 70 s (bands at 75 k-points) on 16 vCPUs, summing to 2.9 min.", "r²SCAN+rVV10+SOC single point with band energies (32 atoms, 8 k-points, bands at 13 k-points): 12 min on 16 vCPUs (AMD EPYC).", "Together these used 5.1 vCPU-hours."]}}